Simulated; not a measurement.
{"formula": "Ba2NiMoO6", "space_group": "Fm-3m", "property": "magnetic ordering temperature, exchange couplings and magnons", "method": {"name": "r²SCAN+U (U = 2.4 eV on Ni and 2.7 eV on Mo) fit to collinear orders' energies, with a classical Monte Carlo", "program": "The DFT code and UppASD 6.0.2", "known_error": "On oxides and fluorides with a U it was mostly too low, and came within a quarter of the measured ordering temperature for 7 of 9 in our first test but only 1 of 11 in a second, where it gave 0.1 to 2 times the measured one, and it was far too high for a ferromagnetic iodide."}, "notes": ["The couplings are from the energies of collinear orders, with the relaxed crystal held. 10 runs were made, in cells of up to 40 atoms. The k-meshes have 16 to 36 points.", "The magnons are from linear spin-wave theory without anisotropy.", "The Curie–Weiss temperature is much rougher than an ordering temperature, and can have the wrong sign where couplings compete.", "A coupling's neighbours are the number of such pairs that an atom of its first site has, on average.", "With the same couplings, quantum spins S would have mean-field and Curie–Weiss temperatures (S + 1)/S times as large as these classical ones.", "With a U the couplings and magnons may still be too strong. Classical spins order too low, which can hide that in the temperature.", "The remaining notes are on the crystal's structure and ground state.", "In our tests on oxides of divalent Mn or Ni, the gap in r²SCAN with a U was mostly too narrow, by up to 1.8 eV.", "r²SCAN+U can choose the wrong magnetic order, or give one to a crystal that really has none."], "structure": {"cell": {"a": 8.068}, "sites": [["Ba", "8c", 0.25, 0.25, 0.25], ["Ni", "4a", 0, 0, 0], ["Mo", "4b", 0.5, 0.5, 0.5], ["O", "24e", 0.2613, 0, 0]], "relaxed_in": "r²SCAN+U (U = 2.4 eV on Ni and 2.7 eV on Mo)", "starting_structure": "a measured one from the Crystallography Open Database"}, "values": {"neel_temperature_K": 37, "mean_field_temperature_K": 51, "curie_weiss_temperature_K": -60, "model_keeps_the_order": true, "magnon_bandwidth_meV": 14, "fastest_magnon_speed_km_per_s": 10, "mean_spins_with_what_they_induce_μB": {"Ni": 2.0}, "chief_couplings": [{"pair": "Ni–Ni", "distance_Å": 5.7, "neighbours": 12, "spins": "half opposed", "J_meV": -0.21}, {"pair": "Ni–Ni", "distance_Å": 8.07, "neighbours": 6, "spins": "opposed", "J_meV": -2.18}]}, "measured": ["The measured magnetic order of its Ni atoms is antiferromagnetic, k = (1/2, 1/2, 1/2), by neutron diffraction, on a powder, at low temperature (Martínez‐Lope et al., European Journal of Inorganic Chemistry, 2003).", "The measured Néel temperature of its Ni atoms is 64.3 K, by neutron diffraction, on a powder (Martínez‐Lope et al., European Journal of Inorganic Chemistry, 2003).", "A real order can be non-collinear, or repeat over a longer distance than any of the few arrangements that are calculated."], "ground_state": {"method": "r²SCAN+U", "program": "dft", "energy_above_hull_meV_per_atom": 0, "magnetic_order": "antiferromagnetic"}, "notes_on_the_results": {"notes": ["They are fitted to E = −Σ J e·e over pairs of unit vectors, so a positive J favours parallel spins. There are 2 couplings, out to 8.1 Å, which take in those of longer bonds. The fit misses the energies by 0.06 meV per spin, where those energies span 14 meV per spin.", "All of one atom's couplings add up to: Ni +13.1 meV. In such a sum each counts as positive where it favours this order. In the model, parallel spins lie 14 meV per spin above this order, with the structure held.", "In the model this order is stable against every small turn, so no spiral, canting or other order lies lower."]}, "run_times": {"this_property": ["r²SCAN+U single point, 8 runs (spin-polarised): from 12 s (20 atoms, 32 k-points) to 91 s (40 atoms, 16 k-points) on 4 vCPUs, summing to 6.2 min.", "r²SCAN+U single point, 2 runs (40 atoms, 16 k-points, spin-polarised): 19 to 25 s each on 16 vCPUs (AMD EPYC).", "UppASD, classical Heisenberg Monte Carlo temperature scan with the model's ground state and spin waves (2 spins and 18 couplings per cell, supercells of some thousands of spins): 21 s on 16 vCPUs (AMD EPYC).", "Together these used 42 vCPU-minutes."]}}